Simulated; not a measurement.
{"formula": "Y3NbN4", "space_group": "Cmmm", "property": "electric field gradients and quadrupole couplings", "method": {"name": "r²SCAN", "program": "dft", "known_error": "In our tests on 74 crystals, 83 quadrupole couplings of various elements lay typically 10% from the measured ones, and within 25% four times in five, though small ones can be far off."}, "notes": ["The gradients are for atoms at rest. Vzz is the tensor's principal value of largest size. A coupling is the size of eQVzz/h, for the isotope's tabulated quadrupole moment Q (Stone, IAEA, INDC(NDS)-0833, 2021). A site's number counts its element's sites in the structure's order."], "caution": "Some of these results are doubtful; see the notes after them.", "values": {"sites": {"Y1": {"Vzz_1e21_V_per_m2": -1.75, "asymmetry": 0.19}, "Y2": {"Vzz_1e21_V_per_m2": -2.36, "asymmetry": 0.75}, "Nb": {"Vzz_1e21_V_per_m2": -3.69, "asymmetry": 0.83, "Vzz_axis": "along b (towards a neighbouring N)", "isotope": "93Nb", "quadrupole_coupling_size_MHz": 28.6, "highest_NQR_line_MHz": 4.48}, "N1": {"Vzz_1e21_V_per_m2": -1.51, "asymmetry": 0.26, "isotope": "14N", "quadrupole_coupling_size_MHz": 0.745, "highest_NQR_line_MHz": 0.607}, "N2": {"Vzz_1e21_V_per_m2": 1.32, "asymmetry": 0.19, "isotope": "14N", "quadrupole_coupling_size_MHz": 0.653, "highest_NQR_line_MHz": 0.521}}}, "structure": {"cell": {"a": 6.735, "b": 9.461, "c": 3.343}, "sites": [["Y", "2a", 0, 0, 0], ["Y", "4f", 0.25, 0.25, 0.5], ["Nb", "2b", 0.5, 0, 0], ["N", "4h", 0.2672, 0, 0.5], ["N", "4i", 0, 0.2633, 0]], "relaxed_in": "r²SCAN", "starting_structure": "a calculated one from the Alexandria database"}, "ground_state": {"method": "r²SCAN", "program": "dft", "energy_above_hull_meV_per_atom": 72, "magnetic_order": "none"}, "notes_on_the_results": {"notes": ["At Nb, a coarser mesh of k-points changes the gradient by 6%.", "By Löwdin's projections, Nb's d orbitals hold 3.63 electrons, and dxy + dx²−y² − (dxz + dyz)/2 − dz² is +0.04, with z along the axis of Vzz. These counts move charge from anions to cations, so they compare only between sites with like neighbours, and to about 0.03 electron. A positive imbalance makes Vzz more positive, but uneven p orbitals, which aren't counted, often outweigh it.", "At Y1, Y2, N1 and N2, a coarser mesh of k-points may change the gradient by up to a quarter, or by 0.04 × 10²¹ V/m² where it is small.", "Where the asymmetry is near 1, Vzz's sign and axis say little."]}, "run_times": {"this_property": ["r²SCAN single point with electric field gradients, 2 runs (8 atoms): 8 s (1,920 k-points) and 15 s (3,456 k-points) on 16 vCPUs.", "r²SCAN single point (8 atoms, 864 k-points): 19 s on 4 vCPUs (AMD EPYC).", "Together these used 7.4 vCPU-minutes."]}}